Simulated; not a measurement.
{"formula": "Ba3Bi2(PO4)4", "space_group": "C2/c", "property": "point defect", "of": {"defect": "Fe on Bi's site"}, "method": {"name": "r²SCAN supercell at one k-point, searched from several starting structures in PBEsol, corrected for its size, and set against HSE06's band edges", "program": "VASP 6.6.1, with our DFT code for the band edges and the permittivity, and pydefect 0.10.1 for the correction", "known_error": "Twenty-nine levels of Ti to Cu, nearly all in tetrahedral semiconductors, were 0.2 eV from measured ones on average, but both in gaps of over 3.5 eV were 0.8 too high; formation energies were 0.5 eV off for Schottky and Frenkel pairs, nearly all in halides, and a like calculation of neutral oxygen vacancies was 0.8 eV off."}, "notes": ["Charges from +3 to −3 were calculated, in a supercell of 100 atoms whose images lie 11.1 Å apart. There, at one mean-value k-point, away from Γ, VASP relaxed 42 defect structures with PBEsol, and then, with r²SCAN, the best at each charge that the defect held. A relaxation stops, often at its first step in the second functional, once it is predicted to gain under 4 meV more in the first or 8 meV in the second, and that gain is counted. One that runs out of steps may have up to 50 meV left. The size correction (after Kumagai and Oba) uses a static permittivity of 9 to 26 by axis.", "The band edges are HSE06's, by our DFT code, 5.5 eV apart. Aligned by the mean electrostatic potential, HSE06's valence-band top lies 0.80 eV below r²SCAN's, and its conduction-band bottom 0.26 eV above r²SCAN's, whose gap is 4.48 eV with the supercell's settings. These values leave out spin–orbit coupling, which narrows the ground state's gap by 0.78 eV. Unless it is said below, a deep level stays put while those edges move, so its depth changes by that edge's shift.", "Only the nearest neighbours are listed, so longer bonds may be left out.", "The remaining notes are on the crystal's structure and ground state.", "With spin–orbit coupling a gap in r²SCAN is usually too narrow, so it needn't be nearer the real one than the gap without."], "caution": "Some of these results are doubtful; see the notes after them.", "structure": {"cell": {"a": 20.474, "b": 8.804, "c": 8.739, "beta": 109.99}, "sites": [["Ba", "4e", 0, 0.0548, 0.25], ["Ba", "8f", 0.2166, 0.0622, 0.7744], ["Bi", "8f", 0.0812, 0.4418, 0.6843], ["P", "8f", 0.1112, 0.2127, 0.9876], ["P", "8f", 0.1447, 0.3061, 0.4508], ["O", "8f", 0.0651, 0.319, 0.4031], ["O", "8f", 0.0737, 0.0889, 0.0467], ["O", "8f", 0.0795, 0.3736, -0.0034], ["O", "8f", 0.0949, 0.1934, 0.7987], ["O", "8f", 0.1695, 0.4263, 0.3517], ["O", "8f", 0.1733, 0.358, 0.6347], ["O", "8f", 0.1708, 0.1485, 0.4386], ["O", "8f", 0.1896, 0.2079, 0.0731]], "relaxed_in": "r²SCAN", "starting_structure": "a measured one from the Crystallography Open Database"}, "values": {"stable_charges": null, "transition_levels": null, "formation_energy_with_fermi_level_at_valence_band_top_eV": null, "formation_energy_with_fermi_level_in_mid_gap_eV": null}, "ground_state": {"method": "r²SCAN", "program": "our DFT code", "energy_above_hull_meV_per_atom": 0, "magnetic_order": "none"}, "notes_on_the_results": {"notes": ["The defect's levels aren't settled, since at a charge of +3, +2, +1 and −2 a run didn't finish or didn't settle, and at a charge of −3 the whole cell rearranged. Started from the same rearrangement, the perfect supercell gains nothing that matters in PBEsol, so the rearrangement is the defect's own, and reaches too far for this cell.", "The study goes on without counting those runs of the defect, so none of the numbers below is settled. That leaves no calculated state at a charge of +2, though one there may be stable. It may lie far lower, so any formation energy below may be far too high, and any charge beyond those that were calculated is a guess. As the Fermi level rises through the gap, the defect's charge goes from +1 to 0, then −1, then −2, then −3. (+1/0) lies 0.93 eV above the valence-band top and 4.60 eV below the conduction-band bottom. (0/−1) lies 2.91 eV above the valence-band top and 2.62 eV below the conduction-band bottom. (−1/−2) lies 4.68 eV above the valence-band top and 0.85 eV below the conduction-band bottom. (−2/−3) lies 4.89 eV above the valence-band top and 0.64 eV below the conduction-band bottom.", "At a charge of −1, with four unpaired electrons and 94% of the atoms' spin on one Fe, it has 4 O at 2.01 to 2.05 Å, where Bi had 5 O at 2.20 to 2.60 Å (of which 1 O is now 2.82 Å away), and lies 0.3 Å off the site. At a charge of −2, with three unpaired electrons and 79% of the atoms' spin on one Fe, it has 5 O at 2.02 to 2.40 Å, where Bi had 5 O at 2.20 to 2.60 Å, and lies 0.4 Å off the site. At a charge of 0, with five unpaired electrons and 85% of the atoms' spin on one Fe, it has 5 O at 1.92 to 2.26 Å, where Bi had 5 O at 2.20 to 2.60 Å, and lies 0.5 Å off the site, and one O atom has moved 0.7 Å towards the defect's site. At a charge of +1, with four unpaired electrons and 87% of the atoms' spin on one Fe, it has 5 O at 1.82 to 2.00 Å, where Bi had 5 O at 2.20 to 2.60 Å, and lies 0.5 Å off the site, and one O atom has moved 0.9 Å towards the defect's site. At a charge of −3, with two unpaired electrons and 71% of the atoms' spin on one Fe, it has 5 O at 1.97 to 2.31 Å, where Bi had 5 O at 2.20 to 2.60 Å, and lies 0.4 Å off the site, and 2 O atoms have moved 0.6 to 0.8 Å off their sites.", "Formation energy, not settled: 0.77 eV with the Fermi level in mid-gap (−0.16 eV at the valence-band top and −3.35 eV at the conduction-band bottom), under the conditions of growth that favour the defect most, with chemical potentials, counted from the elements at 0 K, of −1.33 eV for Fe and −1.10 eV for Bi, in equilibrium with solid BiPO₄ from the Materials Project, solid Fe₂O₃ from the Materials Project and solid Ba₂P₂O₇ from the Materials Project. Where the energy is below zero, the defect would form until it had moved the Fermi level.", "At a charge of −1 the defect can capture a hole from the valence-band top, which frees 2.91 eV. Its luminescence isn't settled, since its levels aren't, so these numbers are only for information. The atoms then move, by 5.3 amu^½ Å in mass-weighted distance, and give 1.21 eV to phonons, so the emission peaks at 1.70 eV. Of that relaxation, 0.40 eV is the correction for the cell's size, mostly for the ions' polarisation beyond it. The motion and its forces are only those within the cell. By the forces that set off that motion, the phonons' mean energy is 69 meV, and so the Huang–Rhys factor is 18. That makes the band 0.68 eV wide at half its height in the cold, and 0.73 eV at 300 K. The two states' parabolas cross 0.60 eV up, which is the classical barrier to capture without light. Any error in HSE06's gap passes into these energies.", "At a charge of +3, +2, +1, −1, −2 and −3 at least one starting structure didn't settle, or rearranged the whole cell, and is left out. Where Fe has a partly filled d or f shell, its levels are less sure, since r²SCAN misplaces such a shell.", "The remaining notes are on the crystal's structure and ground state.", "The ground state's band edges weren't searched for again with spin–orbit coupling, so its gap with that may be too wide.", "Without spin–orbit coupling, a wide gap in r²SCAN of an oxide of Bi is typically within about 10% of the measured edge of absorption."]}, "run_times": {"this_property": ["Our DFT code, r²SCAN single point (50 atoms, 16 k-points): 9 s on 16 vCPUs (AMD EPYC).", "Our DFT code, HSE06 single point with band energies (50 atoms, 9 k-points, bands at 2 k-points): 3.1 min on 16 vCPUs (AMD EPYC).", "Our DFT code, r²SCAN single point with band energies (50 atoms, 32 k-points, bands at 4 k-points): 10 s on 16 vCPUs (AMD EPYC).", "Our DFT code, r²SCAN DFPT Γ-point phonons, permittivity and Born charges with their ground state (50 atoms, 16 k-points, further k-points of its own for the field's response): 2.1 min on 16 vCPUs (AMD EPYC).", "pydefect, finite-size charge corrections, 32 runs: 2 to 4 s each on 4 vCPUs, summing to 75 s.", "Its runs, timed or not, include those on the perfect crystal, and any on an element, but not those behind its hull of competing phases."]}}